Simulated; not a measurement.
{"formula": "MgInAlF6", "space_group": "P312", "property": "piezoelectric response", "method": {"name": "r²SCAN, from the Berry phases and stresses of strained cells, the Born charges and the vibrations at Γ, at 0 K", "program": "dft", "known_error": "In our tests of r²SCAN on three crystals like wurtzite, d₃₃ was 2 to 20% from the measured one, and a soft crystal's coefficients, or those whose electrons' and atoms' parts largely cancel, can be much further off."}, "notes": ["The coefficients are the independent ones of one domain, in Voigt's notation, with x along a and y in the plane of a and b. e is for a held strain, and d for a free crystal. Both change sign in the inverted crystal.", "The remaining notes are on the crystal's structure and ground state.", "The gap of a halide in r²SCAN is typically 25 to 35% too narrow, by our tests."], "values": {"largest_longitudinal_e_C_per_m2": 0.23, "largest_longitudinal_d_pC_per_N": 5.2, "largest_shear_d_pC_per_N": 10.5, "size_of_hydrostatic_d_pC_per_N": 0.0, "largest_longitudinal_g_mV_m_per_N": 68.7, "largest_thickness_coupling_k2_percent": 0.8, "largest_shear_thickness_coupling_k2_percent": 3.1, "largest_clamped_film_e31f_C_per_m2": 0.35, "largest_harvesting_figure_GPa": 1.6, "e_C_per_m2": {"e14": -0.01, "e22": -0.23}, "d_pC_per_N": {"d14": 2.6, "d22": -5.2}, "elastic_constants_GPa": {"C11": 90.9, "C12": 44.0, "C13": 25.4, "C33": 52.3, "C44": 10.2, "C15": 3.6}}, "structure": {"cell": {"a": 5.108, "c": 6.015}, "sites": [["Mg", "1a", 0, 0, 0], ["In", "1d", "1/3", "2/3", 0.5], ["Al", "1e", "2/3", "1/3", 0], ["F", "6l", 0.3584, 0.0568, 0.8297]], "relaxed_in": "r²SCAN", "starting_structure": "a calculated one from the Alexandria database"}, "ground_state": {"method": "r²SCAN", "program": "dft", "energy_above_hull_meV_per_atom": 49, "magnetic_order": "none"}, "notes_on_the_results": {"notes": ["The longitudinal e is largest in size along the lattice's [1 −1 0], at −0.23 C/m². Of that, −0.03 comes from the electrons with the atoms held, and −0.20 from the atoms' shifts.", "A plate's most nearly longitudinal thickness vibration has a coupling k² of up to 0.8%, with the plate's normal along the lattice's [1 −1 0]. Along it, the static permittivity with the cell held is 8.2, and the stiffness against stretching is 91 GPa. A shear thickness vibration's k² is up to 3.1%, with the normal along (x, y, z) = (1.00, 0.00, 0.04). Its motion is along (x, y, z) = (0.00, 1.00, 0.00), with an e of 0.23 C/m² in size and a stiffness at zero field of 23.1 GPa. The static permittivity along that normal is 8.3.", "In a film that its substrate holds in the plane, the transverse coefficient e₃₁,f, which is the charge on its faces for a stretch in the plane, is up to 0.35 C/m² in size, with the film's normal along the lattice's [1 −1 0]. With that normal, e₃₁,f is +0.35 C/m² for a stretch along (x, y, z) = (0.50, 0.87, 0.00), against +0.07 for one across that. Of the +0.35, +0.04 comes from the electrons with the atoms held, and +0.31 from the atoms' shifts. The harvesting figure e₃₁,f²/ε is up to 1.6 GPa, with the normal along the lattice's [1 −1 0], where the film's relative permittivity is 8.3.", "In size, the largest longitudinal d is 5.2 pC/N, along the lattice's [1 −1 0]. The largest voltage coefficient g of a plate with electrodes on its faces, which is d over the free crystal's permittivity, both along its normal, is 68.7 mV m/N, along the lattice's [1 −1 0]. The largest shear coefficient of any cut is 10.5 pC/N in size, with the field along (x, y, z) = (0.99, 0.00, 0.13), and the shear in a plane that contains the field. The crystal isn't polar, so an equal pressure on all sides gives no polarisation."]}, "run_times": {"this_property": ["r²SCAN DFPT Γ-point phonons, permittivity and Born charges with their ground state (9 atoms, 81 k-points, further k-points of its own for the field's response): 17 s on 16 vCPUs (AMD EPYC).", "r²SCAN single point with Berry-phase polarisation, 5 runs (9 atoms, 100 k-points): 8 to 11 s each on 4 vCPUs (AMD EPYC), summing to 52 s.", "Together these used 8.0 vCPU-minutes."]}}